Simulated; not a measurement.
{"formula": "MnCo2Ni5", "space_group": "Fmm2", "property": "Bader charges", "method": {"name": "r²SCAN, with Bader's analysis of the density", "program": "our DFT code", "known_error": "In our tests on over 100 crystals, our DFT code's and VASP's mean charges of an element differed by 0.01 e in the median, and by about 0.3 e at most, in perchlorates, where our DFT code's match a calculation with all the electrons."}, "notes": ["A Bader charge is not an oxidation state: in a salt it's usually smaller, and in an alloy it also counts how the atoms share the space.", "Our own script averages the atoms' charges, and gives any maximum of the density on a bond between two like atoms of a non-metal or metalloid to those atoms.", "Electrons between the atoms, as in an electride, count as an atom's unless the density has a maximum there.", "The remaining notes are on the crystal's structure and ground state.", "r²SCAN puts the magnetic metals Cr, Fe and Co too low in energy beside many of their compounds, so one that has been made can seem unstable, most of all where that element is among its competing phases.", "r²SCAN can give a metal moments that are too large, or that the real one lacks, and can choose the wrong order."], "values": {"mean_charges_e": {"Mn": 0.66, "Co": 0.13, "Ni": -0.19}, "mean_basin_volumes_Å3": {"Mn": 10.0, "Co": 10.8, "Ni": 11.2}}, "structure": {"cell": {"a": 4.951, "b": 8.158, "c": 8.679}, "sites": [["Mn", "4a", 0, 0, 0], ["Co", "8c", 0, 0.241, 0.3347], ["Ni", "4a", 0, 0, 0.5014], ["Ni", "8b", 0.25, 0.25, 0.085], ["Ni", "8d", 0.2475, 0, 0.7504]], "relaxed_in": "r²SCAN", "starting_structure": "a calculated one from the Alexandria database"}, "ground_state": {"method": "r²SCAN", "program": "our DFT code", "energy_above_hull_meV_per_atom": 47, "magnetic_order": "ferromagnetic"}, "run_times": {"this_property": ["Our DFT code, r²SCAN single point with Bader charges (8 atoms, 960 k-points, spin-polarised): 73 s on 16 vCPUs (AMD EPYC)."]}}